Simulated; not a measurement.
{"formula": "Mo9Se11", "space_group": "P6_3/m", "property": "lattice thermal conductivity", "of": {"temperature_K": 600}, "method": {"name": "the phonons' Boltzmann equation with three-phonon, four-phonon and isotope scattering but none by electrons, and wave-like tunnelling between branches, on forces from r²SCAN", "program": "The DFT code, phono3py 4.13 and FourPhonon 1.3, with our own scripts for the force constants", "known_error": "In our test on six metals, against the lattice's part in published calculations that have the electrons' scattering, three came within 15% and three were about 2 to 4 times too high, and four carbides and nitrides that we checked for their high values were 4 to 9 times too high."}, "notes": ["The conductivity is a mean over directions, for the perfect lattice as it is at 0 K, whether or not that survives to this temperature.", "The force constants were fitted to the forces in 36 randomly displaced supercells, without the long-range forces of Born charges, which need a gap.", "In r²SCAN the crystal has no gap, or one of under 0.1 eV. Heat that electrons carry, which is most of a good metal's, is left out, and so is their scattering of phonons. In our test, InAs, InSb and black phosphorus, whose calculated gaps are under 0.1 eV, came within 13% of their measured conductivities. Cu, TiC and θ-TaN came within 15% of the lattice's part in published calculations that have that scattering, but W was 4 times as high. Al was about 2 to 3.5 times as high as published even without it. TiN, HfN, TaC and NbC, which were checked for their high values, were 4 to 9 times as high as published lattice parts.", "The strongest bonds set the cubic forces' share, which says little of a loosely held atom.", "The carriers' medians are weighted by the heat that each mode carries, and that of the free path needn't be the product of the other two. These medians follow whichever modes still carry the heat, so more scattering can raise them.", "The carriers' speed along a direction is only its part that way, and the figures that name no direction are of the mean.", "Branches are counted from the lowest at each wavevector.", "The phonons' mesh has 125 wavevectors, and a listed mode's share of the heat is that of all its equivalent wavevectors together. The modes nearest Γ also stand for the longer waves that the mesh misses, so their shares, and those of the lowest frequencies, depend on the mesh.", "Tunnelling between branches is in the conductivity, and is left out of the shares of the heat and of the medians.", "An element's sites are numbered in the order in which the structure lists them.", "The heat capacity and the diffusivity too are the vibrations' alone.", "The supercells' electrons are smeared by 0.2 eV, which weakens any anomaly that comes from the Fermi surface.", "Wavevectors q are in the reciprocal axes of the conventional cell."], "caution": "Some of these results are doubtful; see the notes after them.", "values": {"conductivity_W_per_m_K": 1.1, "conductivity_by_axis_W_per_m_K": {"a": 0.78, "b": 0.78, "c": 1.7}, "isotopically_pure_conductivity_W_per_m_K": 1.1, "conductivity_in_100_nm_grains_W_per_m_K": 0.82, "conductivity_by_axis_within_one_100_nm_grain_W_per_m_K": {"a": 0.6, "b": 0.6, "c": 1.3}, "frequency_below_which_heat_is_carried_in_100_nm_grains_cm-1": {"50%": 29, "90%": 58}, "percent_of_heat_by_the_lowest_three_branches_in_100_nm_grains": 77, "lattice_thermal_diffusivity_mm2_per_s": 0.64, "isochoric_heat_capacity_MJ_per_m3_K": 1.69, "heat_carriers": {"median_free_path_nm": 29, "median_speed_km_per_s": 1.9, "median_lifetime_ps": 14, "percent_of_heat_capacity_that_carries_half_the_heat": 0.45}, "heat_carriers_along_the_best_direction": {"median_speed_km_per_s": 1.8, "median_lifetime_ps": 13, "percent_of_heat_capacity_that_carries_half_the_heat": 0.41}, "heat_carriers_along_the_worst_direction": {"median_speed_km_per_s": 1.2, "median_lifetime_ps": 16, "percent_of_heat_capacity_that_carries_half_the_heat": 0.26}, "frequency_below_which_heat_is_carried_cm-1": {"50%": 26, "90%": 47}, "percent_of_heat_by_frequency_cm-1": {"0 to 20": 26, "20 to 30": 33, "30 to 40": 22, "40 to 50": 10, "50 to 60": 2, "60 to 70": 3, "over 70": 4}, "percent_of_heat_by_branch": {"1": 25, "2": 26, "3": 31, "4": 5, "5": 4, "6": 1, "7 to 120": 8}, "modes_that_carry_the_most_heat": [{"branch": 3, "at": "q = (1/5, 0, 1/5)", "equivalent_wavevectors": 12, "frequency_cm-1": 32, "speed_km_per_s": 3.2, "lifetime_ps": 13, "percent_of_heat": 9.6}, {"branch": 3, "at": "q = (1/5, 0, 0)", "equivalent_wavevectors": 6, "frequency_cm-1": 21, "speed_km_per_s": 2.5, "lifetime_ps": 28, "percent_of_heat": 7.7}, {"branch": 1, "at": "q = (1/5, 0, 1/5)", "equivalent_wavevectors": 12, "frequency_cm-1": 16, "speed_km_per_s": 1.9, "lifetime_ps": 26, "percent_of_heat": 6.7}, {"branch": 2, "at": "q = (1/5, 0, 1/5)", "equivalent_wavevectors": 12, "frequency_cm-1": 17, "speed_km_per_s": 1.7, "lifetime_ps": 30, "percent_of_heat": 6.5}, {"branch": 3, "at": "q = (0, 0, 1/5)", "equivalent_wavevectors": 2, "frequency_cm-1": 24, "speed_km_per_s": 4.2, "lifetime_ps": 30, "percent_of_heat": 5.2}, {"branch": 2, "at": "q = (1/5, 0, 0)", "equivalent_wavevectors": 6, "frequency_cm-1": 17, "speed_km_per_s": 2.0, "lifetime_ps": 27, "percent_of_heat": 5.0}, {"branch": 2, "at": "q = (1/5, 0, 2/5)", "equivalent_wavevectors": 12, "frequency_cm-1": 26, "speed_km_per_s": 2.0, "lifetime_ps": 14, "percent_of_heat": 3.2}, {"branch": 1, "at": "q = (1/5, 0, 0)", "equivalent_wavevectors": 6, "frequency_cm-1": 11, "speed_km_per_s": 1.2, "lifetime_ps": 45, "percent_of_heat": 3.0}], "heat_capacity_weighted_anharmonic_linewidth_percent_of_frequency": 3.6, "cubic_forces_at_classical_thermal_displacements_percent_of_harmonic": 24, "four_phonon_percent_of_heat_carrying_phonons_scattering": 5, "tunnelling_percent_of_conductivity": 16}, "structure": {"cell": {"a": 9.559, "c": 12.192}, "sites": [["Mo", "6h", 0.1789, 0.5007, 0.25], ["Mo", "12i", 0.1646, 0.6467, 0.0615], ["Se", "4f", "1/3", "2/3", 0.6031], ["Se", "6h", 0.0099, 0.6414, 0.25], ["Se", "12i", 0.0389, 0.3368, 0.0783]], "relaxed_in": "r²SCAN", "starting_structure": "a measured one from the Crystallography Open Database"}, "ground_state": {"method": "r²SCAN", "program": "dft", "energy_above_hull_meV_per_atom": 52, "magnetic_order": "none"}, "notes_on_the_results": {"notes": ["Its phonons live so long that scattering by electrons, which is left out, may well dominate. So the conductivity may be several times too high, and fall too fast with temperature.", "The conductivity would be 4% higher without four-phonon scattering, and unchanged in the relaxation-time approximation.", "Our own correction for the longest sound waves, which phono3py's mesh samples poorly, gives 16% of the conductivity.", "The grains' walls are taken to scatter every phonon. The conductivity in grains includes 0.17 W/(m K) of tunnelling, which was calculated again with the walls' scattering added to the modes' widths. The values by axis within one grain include tunnelling.", "Tunnelling isn't calculated again for the mean values without four-phonon scattering and with one isotope of each element, but is held at 0.17 W/(m K).", "By the fitted force constants, the lowest optical mode at Γ is 41 cm⁻¹, with 62% of its kinetic energy on Se (35% on Se3 and 21% on Se1) and 38% on Mo (35% on Mo2); and the lowest mode of the waves that double the cell, at M, is 20 cm⁻¹, moving the atoms mostly perpendicular to c, with 52% of its kinetic energy on Se (26% on Se3 and 17% on Se2) and 48% on Mo (30% on Mo2 and 18% on Mo1). Under 40 cm⁻¹ the fit can be off by tens of cm⁻¹, and can hide a weak instability. A mode can be low because its atoms are heavy, so these shares needn't show which atom is held most loosely.", "A separate calculation of its harmonic spectrum, by frozen waves, found no imaginary mode at its own wavevectors."]}, "run_times": {"this_property": ["Drawing of randomly displaced supercells: 3 s on 4 vCPUs (Intel Xeon).", "r²SCAN single point, 40 runs: from 85 s (120 atoms, 2×2×2 k-mesh) to 6.8 min (160 atoms, 12 k-points) on 16 vCPUs (AMD EPYC), summing to 2.8 h.", "phono3py and FourPhonon, phonon Boltzmann transport with three-phonon scattering and randomly sampled four-phonon processes, after a fit of force constants to given forces (40 atoms, 125 three-phonon q-points): 5.2 min on 16 vCPUs (Intel Xeon).", "Together these used 47 vCPU-hours."]}}